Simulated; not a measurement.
{"formula": "Rb3Cd2ZnF9", "space_group": "P-3m1", "property": "spin–orbit splittings at the band edges", "method": {"name": "r²SCAN with spin–orbit coupling", "program": "dft", "known_error": "In our tests on 11 semiconductors with no atom heavier than tellurium, r²SCAN's split-off energies were typically 5% under the measured ones (in Carrier and Wei, arXiv:cond-mat/0403409), while its gaps are usually too narrow, and its spin splittings have had only one test against measurement (Sakano et al., arXiv:1205.3005)."}, "notes": ["The bands, and so the gap, were made self-consistent with spin–orbit coupling, with no atom moved.", "The crystal has an inversion, which with time reversal keeps every level twofold, so no band's spins are split.", "The remaining notes are on the crystal's structure and ground state.", "The gap of a halide in r²SCAN is typically 25 to 35% too narrow, by our tests."], "values": {"r²SCAN_gap_without_the_coupling_eV": 4.06, "r²SCAN_gap_with_the_coupling_eV": 4.06, "valence_top_at": "A", "conduction_bottom_at": "Γ", "valence_spin_splitting_meV": 0, "valence_spin_splitting_coefficient_α_eV_Å": 0, "conduction_spin_splitting_meV": 0, "conduction_spin_splitting_coefficient_α_eV_Å": 0}, "structure": {"cell": {"a": 6.085, "c": 7.467}, "sites": [["Rb", "1a", 0, 0, 0], ["Rb", "2d", "1/3", "2/3", 0.3326], ["Cd", "2d", "1/3", "2/3", 0.8213], ["Zn", "1b", 0, 0, 0.5], ["F", "3e", 0.5, 0, 0], ["F", "6i", 0.1584, 0.8416, 0.656]], "relaxed_in": "r²SCAN", "starting_structure": "a calculated one from the Alexandria database"}, "ground_state": {"method": "r²SCAN", "program": "dft", "energy_above_hull_meV_per_atom": 1, "magnetic_order": "none"}, "notes_on_the_results": {"notes": ["Without the coupling, neither edge is a threefold level that lies clear of the other bands, so no split-off energy is given."]}, "run_times": {"this_property": ["r²SCAN+SOC single point with band energies (15 atoms, 36 k-points, with a search for the band edges over many further k-points): 10 s on 16 vCPUs (AMD EPYC)."]}}